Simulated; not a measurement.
{"formula": "LaRhZn3", "space_group": "P2_1/m", "property": "optical response and colour of a metal", "method": {"name": "r²SCAN", "program": "dft", "known_error": "In our tests on 21 metals, its reflectance near 633 nm missed the measured one by 4 percentage points in the median, but by 19 to 28 in copper, TiN and AuAl₂, and in an earlier test by 38 in VN."}, "notes": ["The spectrum is that of independent particles, without local fields or spin–orbit coupling. The free electrons' damping isn't calculated, but taken as 0.1 eV. The transitions between bands are smeared by 0.1 eV, and their lifetimes, which would smooth peaks and dips, are left out.", "A reflectance is a flat surface's at normal incidence, and the colour is that of its mirror reflection in daylight. They and ε are means over polarisations. The film is free-standing and has that mean ε, and the sunlight is AM1.5G. The sphere is far smaller than the wavelength, and a value for a range is a mean over photon energy.", "r²SCAN misplaces the f levels of La, so the transitions from or to them are unreliable.", "The lowest plasmon is taken as the first energy at which ε₁ rises through zero with an ε₂ under 2, or under 5 if that zero is sharp. The strongest peak of energy loss can lie far higher. Over 8 eV ε₁ often grazes zero, so the plasmon can be many eV wide, and another zero could have counted. Its energy hasn't been tested against measurement."], "values": {"unscreened_plasma_energy_of_free_electrons_eV": 3.86, "least_unscreened_plasma_energy_over_polarisations_eV": 3.08, "polarisation_of_plasmon_and_onset": "in the direction in which the crystal conducts best", "lowest_plasmon_eV": 13.21, "interband_onset_eV": null, "reflectance_percent": {"450 nm": 52, "550 nm": 55, "633 nm": 56, "650 nm": 57}, "permittivity_at_633_nm": {"ε1": -1.2, "ε2": 22}, "interband_ε2": {"0.5 eV": 59, "0.75 eV": 42, "1 eV": 38, "1.25 eV": 29, "1.5 eV": 26, "2 eV": 21, "3 eV": 15, "5 eV": 7.0}, "plasmonic_quality_−ε1/ε2_at_633_nm": 0.05, "colour_CIELAB": {"L*": 79, "a*": 0, "b*": 2, "C*": 2}, "sunlight_absorbed_by_an_opaque_piece_percent": 41, "daylight_through_a_10_nm_film_percent": 22, "width_of_hyperbolic_range_eV": 0.0, "absorption_of_a_small_sphere_in_water_um2_per_um3": {"400 to 700 nm": 15, "700 to 1350 nm": 5.1}, "mean_interband_ε2_from_800_to_2500_nm": 37}, "structure": {"cell": {"a": 5.463, "b": 5.426, "c": 6.154, "beta": 92.59}, "sites": [["La", "2e", 0.1488, 0.25, 0.1911], ["Rh", "2e", 0.8939, 0.25, 0.6374], ["Zn", "2e", 0.6172, 0.25, 0.955], ["Zn", "4f", 0.3311, 0.0147, 0.6659]], "relaxed_in": "r²SCAN", "starting_structure": "a calculated one from the Alexandria database"}, "ground_state": {"method": "r²SCAN", "program": "dft", "energy_above_hull_meV_per_atom": 91, "magnetic_order": "none"}, "notes_on_the_results": {"notes": ["The free electrons' plasma energy is 3.86 eV (4.8 along b, 3.5 along c and 3.1 along a). The plasmon is given for light polarised in the direction in which the crystal conducts best. With the transitions between bands, the lowest plasmon lies at 13.21 eV, where that polarisation's ε₁ rises through zero and ε₂, with the free electrons' part, is 0.79.", "For light polarised in the direction in which the crystal conducts best, the ε₂ of the transitions between bands is already over 1 at 0.3 eV, the lowest energy that is looked at, so no onset is given. A clear window, in which it stays under 1 just above the plasmon, is looked for only where the plasmon lies under 5 eV.", "At 633 nm, by axis, ε is −3.4 + 22i along b, −1.0 + 19i at 13° from c and 1.0 + 25i at 16° from a. Depending on the polarisation, the reflectance runs from 53 to 58%, a contrast of 5 points.", "The absorption of a small sphere of it in water has no strong, clear peak between 0.5 and 5 eV, but rises to 77 μm² per μm³ by 5 eV. The sphere's plasmon needs ε₁ near −3.5 and a small ε₂.", "From 0.56 eV to 2.14 eV, ε₁ is negative for one polarisation and positive for another, and that is the widest of several such stretches. But to count as hyperbolic it has to be larger in size than ε₂ in both, and no such range is 0.05 eV wide. Within that stretch it comes nearest at 0.80 eV, where ε is −27 + 42i along b and 15 + 41i nearly perpendicular to the bc plane."]}, "run_times": {"this_property": ["r²SCAN single point with independent-particle optics (10 atoms, 320 k-points, 80-point k-mesh for the optics, 153 bands, k·p interpolation between the k-points): 2.7 min on 4 vCPUs (Intel Xeon)."]}}